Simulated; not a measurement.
{"material": "A free film of anatase (I4₁/amd) TiO2 with (101) faces, 4 layers of cations thick, in a 2×1 cell, at its crystal's own lattice, with 5 × (H2O taken up) on each face of the cell", "series": ["A free film of anatase (I4₁/amd) TiO2 with (101) faces, 4 layers of cations thick, in a 2×1 cell, at its crystal's own lattice, with n × (H2O taken up) on each face of the cell. What changes is the number n.", "A free film of anatase (I4₁/amd) TiO2 with (101) faces, 4 layers of cations thick, in a 2×1 cell, at its crystal's own lattice, with both faces ended alike. What changes is the ending."], "method": "Plane-wave PAW DFT in VASP 6.6.1, with static nuclei and a 600 eV cutoff, on a neutral periodic film of Ti16O42H20 with 14 Å of vacuum and a dipole correction. It was cut from the crystal's r²SCAN+rVV10 structure (indexed on a cell of 3.775, 3.775 and 9.530 Å at 90.0°, 90.0° and 90.0°), with a face of 7.549 × 5.462 Å at 69.8°. Energies are on a 1×3 k-mesh that is shifted off Γ. Levels are on a 2×2 one with Γ, which can miss a band's edge, and so are HSE06's energies, as differences from r²SCAN+rVV10's. One-shot HSE06 is HSE06's energy and levels on r²SCAN+rVV10's orbitals, without self-consistency. There is no vibrational energy, substrate or electrode. The learned potential PET-MAD, with an electrostatic term of ours, relaxed 1483 arrangements of a face on 2 cuts of the crystal, with the inside held, and then 64 whole films. With its steps, r²SCAN+rVV10 relaxed 6 structures, and this is the lowest that keeps the phase. The others ended +0.02, +0.03, +0.28, +0.32 and +0.36 eV from it. No larger cell was searched, and no other phase unless the film fell into it. Its cations were cut only as they can be in the face's smallest cell. Every atom was free, with no symmetry. The other functionals' values are single points on that structure and on its crystal's. By our own marks, a film keeps its phase if at most a twentieth of its middle layers' bonds break, as few are new, and as vectors they lie within 0.35 Å of the crystal's on average. A bond that moves by over 1.2 Å counts as broken.", "known_errors": ["r²SCAN+rVV10's adsorption energies of water, with no vibrations, against 10 heats measured on oxides' powders: 39% off on average (our mark is 25%), and 10 are too large in size; the changes between them are 59% off (mark 50%), and 26 of 33 go the right way. This missed our marks.", "r²SCAN+rVV10's adsorption energies of water and ammonia, with no vibrations, against 6 from thermal desorption off single faces of TiO2 and MgO: 24% off on average (our mark is 25%), and 5 are too large in size; the changes between them are 40% off (mark 50%), and 6 of 6 go the right way. This met our marks.", "r²SCAN+rVV10's surface energies with water, against 7 measured on powders: 62% off on average (our mark is 25%), and 0 are too large in size; the changes between them are 92% off (mark 50%), and 13 of 17 go the right way. This missed our marks.", "The crystals' ionisation energies in HSE06, one-shot or self-consistent, against 9 from photoemission on oxides and GaN: 7% off on average (our mark is 10%), and 3 are too large in size; the changes between them are 71% off (mark 50%), and 24 of 27 go the right way. This missed our marks.", "A search with twice the effort, from another seed, found a lower form, by over 0.02 J/m², in 3 of 34 films with an ending or moved ions that keep their phase. The largest gain was 0.09 J/m², or 8% of their mean surface energy.", "The records give the forms so found, but a film with no such start may have missed as much.", "With hydrogen on the faces, the levels depend on which of several nearly tied arrangements is lowest. In 33 of our first 94 watered films with several forms, those within 0.1 eV of each other differed by over 0.5 eV in the vacuum's step, and by up to 1.9 eV, or 30% of an ionisation energy.", "In PBEsol, Quantum ESPRESSO's energies for each area differ from VASP's by 1.1% on average, in 82 of our bare films.", "On average over the 83 of our bare TiO2 films that had both, one-shot HSE06 differs from self-consistent HSE06 by 1.2% in the energy for each area, -0.04 eV (-0.4%) in the ionisation energy and +0.40 eV (+10.1%) in the gap.", "All these functionals put the anatase, brookite and α-PbO₂-type crystals under rutile, but calorimetry has the first two 27 and 7 meV per cation over it (Ranade et al., 2002), so comparisons of TiO2's phases are biased against rutile."], "doubts": ["Some of these results are doubtful; see the notes after them."], "thickness_at_the_crystal's_density_nm": 1.4, "r²SCAN+rVV10_phase": "Of the 60 bonds that its middle has as cut, it has broken 0, and it has made 0 new. As vectors they lie 0.06 Å from the crystal's. The coordination there is 6.0. So it keeps its phase.", "energies": {"about": "The film's energy over that of its crystal and the gases, for the area of its two faces, so it's their mean. The cell takes up 10 H2O, as free molecules at 0 K.", "surface_energy_J_per_m2": {"r²SCAN+rVV10": -1.017, "r²SCAN": -0.932, "PBEsol": -1.079, "LDA": -1.608, "one-shot HSE06": -0.717}, "the_compound's_usual_phase": "rutile (P4₂/mnm)", "the_film's_energy_over_that_phase's_crystal_and_the_gases_meV_per_cation": {"r²SCAN+rVV10": -311.2, "r²SCAN": -323.9, "PBEsol": -389.2, "LDA": -521.3, "one-shot HSE06": -306.8}, "its_own_crystal's_part_of_that_meV_per_cation": {"r²SCAN+rVV10": -4.3, "r²SCAN": -42.5, "PBEsol": -63.4, "LDA": -35.8, "one-shot HSE06": -90.5}, "coverage": "12.92 × (H2O taken up) per nm²", "energy_of_the_change_from_the_bare_film_eV": {"for": "each (H2O taken up)", "r²SCAN+rVV10": -0.899, "r²SCAN": -0.772, "PBEsol": -0.803, "LDA": -1.154, "one-shot HSE06": -0.624, "methods_agree_on_the_sign": "yes"}}, "r²SCAN+rVV10_stress": {"about": "The film's stress beyond its crystal's, as the mean of its two faces. It's positive where a face would shrink, and x is along the cell's first axis.", "surface_stress_N_per_m": {"xx": 0.85, "yy": 0.33, "xy": -0.36}}, "levels_eV": {"the_top's_vacuum_over_the_bottom's": {"r²SCAN+rVV10": 0.02, "r²SCAN": 0.02, "PBEsol": 0.02, "LDA": 0.02}, "about_the_edges": "Against the vacuum beside each face. The film's own edges are its last filled and first empty levels, wherever in the film they lie. The crystal's edges are those of the bulk, placed by the mean potential at the middle layers' cations, so they leave out surface states and confinement.", "the_film's_own_edges": {"r²SCAN+rVV10": {"top": {"ionisation_energy": 6.96, "electron_affinity": 4.27}, "bottom": {"ionisation_energy": 6.94, "electron_affinity": 4.25}, "gap": 2.69}, "one-shot HSE06": {"top": {"ionisation_energy": 7.65, "electron_affinity": 3.44}, "bottom": {"ionisation_energy": 7.63, "electron_affinity": 3.43}, "gap": 4.21}}, "the_crystal's_edges": {"r²SCAN+rVV10": {"top": {"ionisation_energy": 6.95, "electron_affinity": 4.41}, "bottom": {"ionisation_energy": 6.94, "electron_affinity": 4.39}, "gap": 2.54}, "one-shot HSE06": {"top": {"ionisation_energy": 7.65, "electron_affinity": 3.6}, "bottom": {"ionisation_energy": 7.64, "electron_affinity": 3.58}, "gap": 4.06}}, "change_in_the_crystal's_ionisation_energy_from_the_bare_film_as_the_faces'_mean": {"r²SCAN+rVV10": -0.79, "one-shot HSE06": -0.79, "methods_agree_on_the_sign": "yes"}, "a_triplet's_energy_over_this_state_in_r²SCAN+rVV10": "about 3.1. "}, "r²SCAN+rVV10_structure": {"about": "Coordinations are Hoppe's effective ones, with their weighted bond lengths. An anion's charge is Bader's, with its hydrogens'. A face's anions are those down to 1.2 Å under its outer layer of cations.", "space_group_within_0.05_A": "P-1", "its_cut_leaves_two_like_faces": true, "the_crystal": {"coordination": 6.0, "bond_A": 1.945, "bader_charge_e": 2.36, "anions": ["8 O on 3 cations at 1.95 Å, -1.18 e"]}, "layers_of_cations_from_the_top": {"coordination": [5.7, 6.0, 6.0, 5.7], "bond_A": [1.942, 1.944, 1.944, 1.942], "bader_charge_e": [2.34, 2.36, 2.36, 2.34]}, "spacings_between_them_A": [3.514, 3.499, 3.514], "their_changes_from_the_crystal's_percent": [0.1, -0.3, 0.1], "each_face's_anions_and_any_foreign_ones_inside": {"top": ["2 O on 2 cations at 1.88 Å, -1.14 e", "5 O on 3 cations at 1.96 Å, -1.19 e", "3 OH2 on 0 cations, +0.01 e", "2 OH2 on 1 cation at 2.17 Å, +0.01 e"], "bottom": ["2 O on 2 cations at 1.88 Å, -1.14 e", "5 O on 3 cations at 1.96 Å, -1.19 e", "3 OH2 on 0 cations, +0.01 e", "2 OH2 on 1 cation at 2.17 Å, +0.01 e"]}, "cell_A": [[7.549, 0.0, 0.0], [1.887, 5.125, 0.0], [0.0, 0.0, 32.8]], "fractional_positions": {"O": "0.4137 0.4963 0.7867; 0.7888 0.8469 0.7589; 0.2516 0.9656 0.7495; 0.1162 0.4580 0.7364; 0.6844 0.3773 0.7329; 0.5419 0.8660 0.6969; 0.0278 0.8807 0.6941; 0.3901 0.4496 0.6743; 0.8898 0.4559 0.6689; 0.2141 0.1634 0.6537; 0.7100 0.1657 0.6508; 0.5640 0.7300 0.6246; 0.0777 0.7271 0.6234; 0.4608 0.1582 0.5898; 0.9666 0.1567 0.5889; 0.8199 0.7301 0.5626; 0.3205 0.7313 0.5612; 0.6425 0.4410 0.5450; 0.1425 0.4419 0.5445; 0.5004 0.0134 0.5176; 0.9986 0.0125 0.5172; 0.8942 0.4393 0.4828; 0.3922 0.4385 0.4823; 0.7502 0.0100 0.4555; 0.2502 0.0110 0.4549; 0.5723 0.7205 0.4388; 0.0729 0.7218 0.4373; 0.9261 0.2953 0.4111; 0.4320 0.2937 0.4101; 0.8149 0.7251 0.3766; 0.3288 0.7221 0.3754; 0.1826 0.2866 0.3492; 0.6786 0.2890 0.3463; 0.0030 0.9964 0.3312; 0.5026 0.0026 0.3257; 0.8650 0.5717 0.3058; 0.3506 0.5864 0.3030; 0.2079 0.0756 0.2671; 0.7762 0.9950 0.2636; 0.6406 0.4875 0.2504; 0.1033 0.6064 0.2410; 0.4784 0.9570 0.2133", "H": "0.7221 0.8398 0.7837; 0.3570 0.6841 0.7815; 0.3200 0.4374 0.7736; 0.5800 0.4193 0.7537; 0.9941 0.5701 0.7478; 0.1457 0.2700 0.7439; 0.7028 0.8391 0.7367; 0.7558 0.1922 0.7367; 0.1614 0.9148 0.7324; 0.3593 0.9361 0.7306; 0.5329 0.5170 0.2694; 0.7308 0.5382 0.2676; 0.1363 0.2607 0.2634; 0.1894 0.6140 0.2632; 0.7465 0.1830 0.2561; 0.8982 0.8830 0.2522; 0.3121 0.0340 0.2463; 0.5719 0.0163 0.2263; 0.5353 0.7692 0.2185; 0.1699 0.6138 0.2162", "Ti": "0.6201 0.5347 0.6721; 0.1175 0.5466 0.6718; 0.4812 0.0877 0.6499; 0.9810 0.0944 0.6482; 0.5503 0.8073 0.5656; 0.0523 0.8048 0.5649; 0.4114 0.3664 0.5415; 0.9102 0.3691 0.5412; 0.9825 0.0827 0.4587; 0.4812 0.0855 0.4585; 0.8406 0.6470 0.4350; 0.3426 0.6445 0.4343; 0.9115 0.3580 0.3518; 0.4114 0.3646 0.3501; 0.7753 0.9057 0.3282; 0.2726 0.9177 0.3279"}}, "notes_on_the_results": {"doubts": ["Some of its molecules are on no cation, and can turn at little cost, so its levels and the vacuum's step are those of just one of many nearly tied arrangements."]}, "run_times": ["a crystal's r²SCAN+rVV10 relaxation in VASP, with steps from PET-MAD, 2 runs (6 atoms): 218 to 370 s each on 8 vCPUs (AMD EPYC, Intel Xeon).", "a search of the faces with the learned potential PET-MAD, 7 runs (24 to 78 atoms): 86 to 1,497 s each on 16 vCPUs (AMD EPYC, Intel Xeon).", "a film's r²SCAN+rVV10 relaxation in VASP, with steps from PET-MAD (24 atoms): 481 s on 16 vCPUs (Intel Xeon).", "a film's r²SCAN+rVV10 relaxation in VASP, with steps from PET-MAD, 8 runs (78 atoms): 499 to 2,243 s each on 32 vCPUs (AMD EPYC, Intel Xeon).", "relaxations with the learned potential PET-MAD, 3 runs (24 to 78 atoms): 19 to 84 s each on 8 vCPUs (AMD EPYC).", "a film's single points in VASP, in r²SCAN+rVV10, r²SCAN, PBEsol and the LDA, with Bader's charges by critic2 (78 atoms): 1,224 s on 32 vCPUs (AMD EPYC).", "a film's r²SCAN+rVV10 single point in VASP, as a triplet (78 atoms): 2,297 s on 32 vCPUs (AMD EPYC).", "a film's one-shot HSE06 single point in VASP, after one in r²SCAN+rVV10, 2 runs (24 to 78 atoms): 247 to 1,430 s each on 16 vCPUs (AMD EPYC).", "a crystal's single points in VASP, in r²SCAN+rVV10, r²SCAN, PBEsol and the LDA, with Bader's charges by critic2, 4 runs (6 to 12 atoms): 102 to 302 s each on 8 vCPUs (AMD EPYC, Intel Xeon).", "a crystal's one-shot HSE06 single point in VASP, after one in r²SCAN+rVV10, 4 runs (6 to 12 atoms): 72 to 351 s each on 8 vCPUs (AMD EPYC, Intel Xeon).", "a film's single points in VASP, in r²SCAN+rVV10, r²SCAN, PBEsol and the LDA, with Bader's charges by critic2 (24 atoms): 494 s on 16 vCPUs (Intel Xeon).", "a film's HSE06 single point in VASP, after one in r²SCAN+rVV10 (24 atoms): 4,934 s on 16 vCPUs (AMD EPYC).", "a crystal's HSE06 single point in VASP, after one in r²SCAN+rVV10 (6 atoms): 1,306 s on 16 vCPUs (AMD EPYC).", "a molecule's r²SCAN+rVV10 relaxation in VASP, and its single points in the other functionals (3 atoms): 457 s on 16 vCPUs (AMD EPYC)."]}